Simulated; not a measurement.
{"formula": "Th3PN3", "space_group": "R-3", "property": "Bader charges", "method": {"name": "r²SCAN, with Bader's analysis of the density", "program": "our DFT code", "known_error": "In our tests on over 100 crystals, our DFT code's and VASP's mean charges of an element differed by 0.01 e in the median, and by about 0.3 e at most, in perchlorates, where our DFT code's match a calculation with all the electrons."}, "notes": ["A Bader charge is not an oxidation state: in a salt it's usually smaller, and in an alloy it also counts how the atoms share the space.", "Our own script averages the atoms' charges, and gives any maximum of the density on a bond between two like atoms of a non-metal or metalloid to those atoms.", "The values leave out spin–orbit coupling."], "values": {"mean_charges_e": {"Th": 2.33, "P": -1.72, "N": -1.76}, "mean_basin_volumes_Å3": {"Th": 22.3, "P": 31.6, "N": 16.5}}, "structure": {"cell": {"a": 6.986, "c": 21.035}, "sites": [["Th", "18f", 0.0036, 0.3545, 0.4028], ["P", "6c", 0, 0, 0.1668], ["N", "18f", 0.0087, 0.3213, 0.6231]], "relaxed_in": "r²SCAN", "starting_structure": "a calculated one from the Alexandria database"}, "ground_state": {"method": "r²SCAN", "program": "our DFT code", "energy_above_hull_meV_per_atom": 22, "magnetic_order": "none"}, "notes_on_the_results": {"notes": ["The remaining notes are on the crystal's structure and ground state.", "At its size, the gap in r²SCAN is typically 20 to 40% too narrow, by our tests, and can be under half the real one."]}, "run_times": {"this_property": ["Our DFT code, r²SCAN single point with Bader charges (14 atoms, 162 k-points): 27 s on 4 vCPUs (Intel Xeon)."]}}